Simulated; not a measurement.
{"formula": "YHfSbO6", "space_group": "P-31c", "property": "phonon spectrum", "method": {"name": "harmonic phonons by finite displacements in r²SCAN", "program": "The DFT code for the forces and phonopy 4.13 for the interpolation, with our own scripts for the force constants and sums", "known_error": "In our tests of r²SCAN on insulators without moments, the highest optical frequency at Γ, without any longitudinal shift, was typically 1.3% from the measured one (91 crystals) and the entropy at 298 K 1.2% (62), with nine in ten within about 6 and 4%, but one soft polar mode was 30% too low."}, "notes": ["The force constants are from frozen waves at 4 distinct wavevectors, on a superlattice that is at least 10 Å across.", "The LO–TO splitting is from Born charges and ε∞ found by perturbation theory with r²SCAN.", "The optical frequencies at Γ are without the shift of the longitudinal modes.", "The sums over the modes are given whether or not the crystal survives to each temperature, and leave out anharmonicity and thermal expansion.", "An instability between the calculated wavevectors could be missed, as could a weak one to a uniform strain.", "The Debye temperature is that of a Debye spectrum with the same mean frequency, and can lie far from the usual one, which rests on the sound waves.", "The dispersion's lines are in the reciprocal axes of the conventional cell, and run from Γ up to the wave that doubles the primitive cell. A point with * is interpolated, which is least sure for the lowest branches, and can make a real mode imaginary. At ζ = 0 the longitudinal modes have their shift for that direction.", "The values leave out spin–orbit coupling.", "The remaining notes are on the crystal's structure and ground state.", "The gap in r²SCAN is typically 20 to 30% too narrow, by our tests."], "structure": {"cell": {"a": 5.339, "c": 9.635}, "sites": [["Y", "2b", 0, 0, 0], ["Hf", "2c", "1/3", "2/3", 0.25], ["Sb", "2d", "2/3", "1/3", 0.25], ["O", "12i", 0.0139, 0.3627, 0.6369]], "relaxed_in": "r²SCAN", "starting_structure": "a calculated one from the Alexandria database"}, "values": {"has_imaginary_modes": false, "highest_frequency_cm-1": 700, "optical_frequencies_at_gamma_cm-1": [87, 91, 91, 102, 132, 143, 143, 163, 173, 173, 194, 194, 222, 222, 222, 249, 249, 268, 277, 277, 311, 316, 316, 329, 333, 333, 371, 440, 440, 455, 463, 463, 496, 496, 505, 505, 507, 507, 507, 522, 522, 549, 606, 606, 611, 611, 643, 652, 669, 673, 685], "highest_longitudinal_frequency_at_gamma_cm-1": 700, "frequencies_at_zone_boundary_cm-1": {"M": [44, 81, 81, 99, 100, 116, 128, 133, 141, 155, 157, 168, 170, 197, 206, 211, 212, 221, 245, 257, 274, 274, 276, 292, 303, 307, 318, 322, 374, 392, 442, 444, 453, 466, 468, 491, 494, 502, 504, 520, 535, 544, 556, 562, 564, 565, 592, 599, 664, 665, 669, 669, 679, 681], "A": [58, 58, 58, 58, 76, 76, 108, 108, 161, 161, 161, 161, 210, 210, 210, 210, 222, 222, 260, 260, 260, 260, 281, 281, 327, 327, 327, 327, 358, 358, 450, 450, 450, 450, 502, 502, 502, 502, 514, 514, 514, 514, 514, 514, 609, 609, 609, 609, 648, 648, 671, 671, 685, 685], "L": [70, 70, 84, 84, 108, 108, 141, 141, 144, 144, 156, 156, 182, 182, 201, 201, 222, 222, 257, 257, 276, 276, 284, 284, 305, 305, 316, 316, 384, 384, 443, 443, 459, 459, 479, 479, 508, 508, 513, 513, 525, 525, 558, 558, 567, 567, 599, 599, 666, 666, 669, 669, 678, 678]}, "dispersion_cm-1": {"(ζ, 0, 0)": {"ζ = 0": [0, 0, 0, 87, 91, 91, 102, 132, 143, 143, 163, 173, 180, 194, 200, 222, 222, 222, 249, 268, 277, 277, 277, 311, 316, 329, 333, 333, 347, 371, 440, 455, 463, 463, 485, 496, 505, 505, 507, 507, 507, 522, 522, 549, 591, 606, 611, 611, 643, 652, 669, 673, 685, 700], "ζ = 1/4*": [53, 62, 73, 86, 104, 106, 114, 118, 145, 153, 157, 164, 165, 199, 202, 207, 218, 231, 250, 258, 268, 286, 286, 302, 306, 313, 326, 338, 369, 376, 433, 443, 465, 466, 473, 487, 500, 502, 506, 519, 521, 529, 541, 557, 571, 590, 603, 605, 659, 660, 668, 671, 678, 694], "ζ = 1/2": [44, 81, 81, 99, 100, 116, 128, 133, 141, 155, 157, 168, 170, 197, 206, 211, 212, 221, 245, 257, 274, 274, 276, 292, 303, 307, 318, 322, 374, 392, 442, 444, 453, 466, 468, 491, 494, 502, 504, 520, 535, 544, 556, 562, 564, 565, 592, 599, 664, 665, 669, 669, 679, 681]}, "(ζ, ζ, 0)": {"ζ = 0": [0, 0, 0, 87, 91, 91, 102, 132, 143, 143, 163, 173, 180, 194, 200, 222, 222, 222, 249, 268, 277, 277, 277, 311, 316, 329, 333, 333, 347, 371, 440, 455, 463, 463, 485, 496, 505, 505, 507, 507, 507, 522, 522, 549, 591, 606, 611, 611, 643, 652, 669, 673, 685, 700], "ζ = 1/3*": [73, 73, 96, 98, 113, 113, 117, 117, 150, 155, 155, 164, 186, 186, 209, 211, 212, 212, 260, 260, 268, 268, 279, 292, 309, 309, 316, 316, 374, 391, 446, 446, 448, 459, 473, 487, 493, 493, 522, 522, 532, 539, 539, 555, 567, 567, 598, 598, 666, 670, 670, 670, 678, 678], "ζ = 1/2": [44, 81, 81, 99, 100, 116, 128, 133, 141, 155, 157, 168, 170, 197, 206, 211, 212, 221, 245, 257, 274, 274, 276, 292, 303, 307, 318, 322, 374, 392, 442, 444, 453, 466, 468, 491, 494, 502, 504, 520, 535, 544, 556, 562, 564, 565, 592, 599, 664, 665, 669, 669, 679, 681]}, "(0, 0, ζ)": {"ζ = 0": [0, 0, 0, 87, 91, 91, 107, 132, 143, 143, 173, 173, 194, 194, 209, 222, 222, 222, 249, 249, 277, 277, 277, 311, 316, 316, 329, 333, 333, 371, 440, 440, 463, 463, 496, 496, 505, 505, 507, 507, 507, 521, 522, 522, 606, 606, 611, 611, 643, 652, 669, 673, 685, 686], "ζ = 1/4*": [30, 30, 42, 80, 80, 87, 107, 122, 150, 150, 170, 170, 199, 199, 214, 219, 219, 224, 252, 252, 271, 271, 277, 296, 320, 320, 332, 332, 343, 368, 443, 443, 458, 458, 499, 499, 505, 505, 509, 509, 509, 519, 520, 520, 607, 607, 611, 611, 645, 651, 670, 672, 685, 685], "ζ = 1/2": [58, 58, 58, 58, 76, 76, 108, 108, 161, 161, 161, 161, 210, 210, 210, 210, 222, 222, 260, 260, 260, 260, 281, 281, 327, 327, 327, 327, 358, 358, 450, 450, 450, 450, 502, 502, 502, 502, 514, 514, 514, 514, 514, 514, 609, 609, 609, 609, 648, 648, 671, 671, 685, 685]}}, "density_of_states": {"bin_width_cm-1": 40, "percent_of_modes": [0, 4, 8, 8, 6, 7, 7, 9, 3, 4, 1, 8, 10, 6, 6, 2, 9, 2]}, "mean_frequency_cm-1": 363, "mean_frequency_by_element_cm-1": {"Y": 169, "Hf": 154, "Sb": 243, "O": 449}, "debye_temperature_of_the_mean_frequency_K": 696, "widest_gap_cm-1": 38, "branch_groups": [{"branches": 18, "range_cm-1": [0, 231], "kinetic_energy_percent": {"Y": 30, "Hf": 28, "O": 24, "Sb": 19}}, {"branches": 12, "range_cm-1": [240, 394], "kinetic_energy_percent": {"O": 75, "Sb": 14}}, {"branches": 18, "range_cm-1": [432, 611], "kinetic_energy_percent": {"O": 94}}, {"branches": 6, "range_cm-1": [640, 700], "kinetic_energy_percent": {"O": 96}}], "zero_point_energy_meV_per_atom": 67.4, "vibrational_free_energy_meV_per_atom": {"50 K": 67, "100 K": 66, "200 K": 57, "298 K": 41, "600 K": -45, "1000 K": -213}, "vibrational_entropy_J_per_K_mol_atoms": {"50 K": 1.3, "100 K": 4.8, "200 K": 12.5, "298 K": 19.2, "600 K": 34.1, "1000 K": 46.3}, "isochoric_heat_capacity_J_per_K_mol_atoms": {"50 K": 2.9, "100 K": 7.6, "200 K": 14.8, "298 K": 18.9, "600 K": 23.1, "1000 K": 24.2}, "isochoric_specific_heat_at_298_K_J_per_g_K": 0.351, "mean_on_site_force_constant_N_per_m": {"Y": 176, "Hf": 377, "Sb": 599, "O": 215}, "rms_displacement_along_one_axis_at_298_K_Å": {"Y": 0.069, "Hf": 0.067, "Sb": 0.058, "O": 0.078}, "rms_displacement_along_one_axis_at_0_K_Å": {"Y": 0.036, "Hf": 0.029, "Sb": 0.029, "O": 0.054}, "rms_displacement_by_axis_at_298_K_Å": {"Y": {"c": 0.063, "perpendicular to c": 0.072}, "Hf": {"c": 0.082, "perpendicular to c": 0.057}, "Sb": {"c": 0.065, "perpendicular to c": 0.054}, "O": {"c": 0.081, "perpendicular to c": 0.076}}}, "ground_state": {"method": "r²SCAN", "program": "dft", "energy_above_hull_meV_per_atom": 72, "magnetic_order": "none"}, "notes_on_the_results": {"notes": ["The zone's boundary is listed only where a wave doubles the cell. The softest mode there has 59% of its kinetic energy on Hf and 28% on Y."]}, "run_times": {"this_property": ["r²SCAN single point (18 atoms, 96 k-points): 15 s on 4 vCPUs (AMD EPYC).", "r²SCAN single point, 47 runs: from 11 s (18 atoms, 96 k-points) to 33 s (36 atoms, 48 k-points) on 16 vCPUs (AMD EPYC), summing to 17 min.", "r²SCAN DFPT permittivity and Born charges with their ground state (18 atoms, 48 k-points, further k-points of its own for the field's response): 12 s on 16 vCPUs (AMD EPYC).", "phonopy, phonon spectrum and thermal properties from given force constants (18 atoms): 15 s on 4 vCPUs (Intel Xeon).", "phonopy, phonon density of states from given force constants (18 atoms): 6 s on 4 vCPUs (Intel Xeon).", "phonopy, phonon dispersion from given force constants (18 atoms): 2 s on 4 vCPUs (Intel Xeon).", "Together these used 4.8 vCPU-hours."]}}